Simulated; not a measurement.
{"material": "amorphous Hf₅₄Mg₃₄Si₁₂ oxide", "family": "amorphous high-κ oxides", "design": {"base": "Hf", "second": "Si", "second_percent": 12, "third": "Mg", "third_percent": 34, "fourth": null, "fourth_percent": 0, "nitrogen": 0}, "nominal_atomic_percent": {"Hf": 20.3, "Mg": 12.78, "O": 62.41, "Si": 4.51}, "method": "The learned potential PET-MAD-S 1.6 cooled 6 melts of about 100 atoms (starting temperature 4000 to 4400 K) at 88 to 97 K/ps, with its pressure corrected to DFT's, to 45% of their starting temperature, and then to 300 K in a few ps. r²SCAN+rVV10 then relaxed each glass's atoms and volume at 0 K. Springs kept the hot anions from pairing. So fast a quench leaves more disorder than a real glass has, and the composition may really crystallise or unmix. VASP then calculated the cells in r²SCAN+rVV10 at one k-point, without spin. A cell counts as relaxed if no force is over 0.15 eV/Å. A learned potential proposes how the ions follow a strain or a field, and directions in which it slides are pinned. That can leave one cell's modulus a fifth too high. The moduli are Voigt's averages, an upper bound. Neighbours are counted within 1.32 times the cation's usual distance to its three nearest anions, and their means are over the cations. The mean bond length averages each kind of bond's median. The formation energy is from the elements' crystals and molecules, whose runs had their own cutoff and k-meshes, with no correction. The electrons' responses are plain r²SCAN's. The spectrum is of independent electrons on a finer mesh, with the empty bands raised by HSE06's shift. Tauc's line is fitted where α is 30,000 to 200,000 per cm, and no gap is given where it ends well below the cells' lowest transitions. The index is at 633 nm, from ε∞ in a finite field, with that spectrum's dispersion.", "check_against_measurements": {"summary": "Against measurements on dense films and bulk glasses of oxides and oxynitrides, this method's mean error, and its root-mean-square error in a change, were: density 1% low and 5% (45 cases); Young's modulus 18% low and 21% (29 cases); index 1% high and 3% (34 cases); dielectric constant κ 3% low and 37% (76 cases); Tauc gap 13% low and 23% (31 cases, and 1 with no value). Over amorphous materials of all sorts, they were 1% high and 2% for 50 bond lengths, and 1% high and 13% for 53 coordination numbers. No formation energy or thermal conductivity was compared.", "properties": {"density": {"bar": "met", "least_change_taken_as_resolved": "12%"}, "Young's modulus": {"bar": "missed, with an error in a change of 21% (23% among films), against a bar of 11% and 64% for predicting no change", "least_change_taken_as_resolved": "26%"}, "refractive index": {"bar": "missed, with an error in a change of 4.1% among films, against a bar of 3.5% and 19% for predicting no change", "least_change_taken_as_resolved": "7%"}, "dielectric constant κ": {"bar": "missed, with an error in a change of 37% (45% among films), against a bar of 15% and 90% for predicting no change", "least_change_taken_as_resolved": "57%"}, "Tauc gap": {"bar": "missed, with an error in a change of 23%, against a bar of 9% and 39% for predicting no change", "least_change_taken_as_resolved": "26%"}, "mean bond length": {"bar": "missed, with an error in a change of 2.7% among films, against a bar of 2% and 22% for predicting no change", "least_change_taken_as_resolved": "4%"}, "mean coordination number": {"bar": "missed, with an error in a change of 13% (15% among films), against a bar of 10% and 69% for predicting no change", "least_change_taken_as_resolved": "17%"}}}, "density_g_per_cm3": {"mean": 6.934, "standard_error": 0.061, "cells": 6}, "youngs_modulus_gpa": {"mean": 127.49, "standard_error": 4.404, "cells": 6}, "refractive_index": {"mean": 1.903, "standard_error": 0.007, "cells": 4}, "static_dielectric_constant": {"mean": 14.041, "standard_error": 0.833, "cells": 4}, "tauc_gap_ev": {"mean": 5.741, "standard_error": 0.044, "cells": 4}, "mean_coordination": {"mean": 5.522, "standard_error": 0.031, "cells": 6}, "mean_bond_length_angstrom": {"mean": 2.037, "standard_error": 0.003, "cells": 6}, "formation_energy_ev_per_atom": {"mean": -3.421, "standard_error": 0.01, "cells": 6}, "reuss_lower_bound_on_youngs_modulus_gpa": 108.478, "neighbours": {"Hf": {"O": {"number": 6.115, "median_distance_angstrom": 2.094}}, "Mg": {"O": {"number": 5.117, "median_distance_angstrom": 2.04}}, "O": {"Hf": {"number": 1.989, "median_distance_angstrom": 2.094}, "Mg": {"number": 1.051, "median_distance_angstrom": 2.04}, "Si": {"number": 0.288, "median_distance_angstrom": 1.633}}, "Si": {"O": {"number": 4.0, "median_distance_angstrom": 1.633}}}, "spectrum": {"note": "Near and below the gap it includes the defect states that so fast a quench leaves.", "photon_energy_ev": [4.7, 5.2, 5.7, 6.2, 6.7, 7.2, 7.7, 8.2, 8.7], "epsilon_2": [0.0, 0.001, 0.046, 0.25, 0.881, 2.012, 3.172, 3.986, 4.271]}, "notes_on_the_results": {"remarks": ["HSE06's highest filled and lowest empty levels at Γ, which may be a defect's, lie 5.77, 5.27, 5.31, 5.44 eV apart in the cells. It puts the six levels on each side of the gap 1.11 eV further apart, on average, than r²SCAN does.", "Tauc's line is fitted to the cells' mean r²SCAN spectrum of independent electrons, raised by that much, where α is 30,000 to 200,000 cm⁻¹. α first reaches 10,000 cm⁻¹ at 5.90 eV and 100,000 cm⁻¹ at 6.65 eV.", "The cells' own indices are 1.883, 1.914, 1.902, 1.915, and those cells' mean density is 6.923 g/cm³."]}, "run_times": ["melt and quench on the learned potential PET-MAD-S 1.6 (with VASP's single points, to correct its pressure), 6 runs (98 to 101 atoms): 6,036 to 9,902 s each on 4 vCPUs (AMD EPYC).", "r²SCAN+rVV10 relaxation in VASP, 6 runs (98 to 101 atoms): 266 to 395 s each on 16 vCPUs (AMD EPYC, Intel Xeon).", "r²SCAN response to a field in VASP, 4 runs (101 atoms): 746 to 2,400 s each on 16 vCPUs (AMD EPYC, Intel Xeon).", "r²SCAN+rVV10 force constants in VASP, 4 runs (101 atoms): 721 to 980 s each on 16 vCPUs (AMD EPYC).", "r²SCAN+rVV10 elastic constants in VASP, 6 runs (98 to 101 atoms): 674 to 1,117 s each on 16 vCPUs (AMD EPYC, Intel Xeon).", "HSE06 levels in VASP, 4 runs (101 atoms): 121 to 176 s each on 16 vCPUs (AMD EPYC, Intel Xeon).", "r²SCAN optical spectrum in VASP, 4 runs (101 atoms): 435 to 739 s each on 16 vCPUs (AMD EPYC, Intel Xeon)."]}